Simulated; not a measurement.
{"formula": "Co(O2)F4", "space_group": "P-1", "property": "plasma frequency and Fermi velocity", "method": {"name": "r²SCAN+U+rVV10 (U = 2.3 eV on Co)", "program": "The DFT code and BoltzTraP2 26.3.1", "known_error": "In our tests on 28 metals, its plasma frequencies missed the measured ones by 13% in the median and were mostly too high, most of all in the magnets Fe and FeSn, at 1.7 and 2.6 times the measured."}, "notes": ["The sums over the Fermi surface are at 300 K, without spin–orbit coupling. The plasma frequency is Drude's, unscreened. All electrons are taken to have one mean free path λ, which isn't calculated. Correlations that make electrons heavier are left out.", "These figures depend on the U, and this method can leave a real Mott insulator metallic.", "These are the figures of the magnetic order that is given, and can change much with that order.", "The remaining notes are on the crystal's structure and ground state.", "r²SCAN+U+rVV10 can choose the wrong magnetic order, or give one to a crystal that really has none."], "caution": "Some of these results are doubtful; see the notes after them.", "values": {"plasma_frequency_eV": 1.3, "rms_fermi_velocity_1e5_m_per_s": 2.11, "resistivity_times_mean_free_path_1e-16_ohm_m2": 67.8, "lowest_plasma_frequency_eV": 0.25, "highest_plasma_frequency_eV": 2.16, "resistivity_times_mean_free_path_along_best_axis_1e-16_ohm_m2": 24.7, "resistivity_times_mean_free_path_along_worst_axis_1e-16_ohm_m2": null}, "structure": {"cell": {"a": 3.004, "b": 4.834, "c": 6.182, "alpha": 90.49, "beta": 96.51, "gamma": 104.91}, "sites": [["Co", "1a", 0, 0, 0], ["O", "2i", 0.4122, 0.3828, 0.4696], ["F", "2i", 0.0024, 0.1494, 0.7422], ["F", "2i", 0.3746, 0.7539, 0.9088]], "relaxed_in": "r²SCAN+U+rVV10 (U = 2.3 eV on Co)", "starting_structure": "a calculated one from the Alexandria database"}, "ground_state": {"method": "r²SCAN+U+rVV10", "program": "dft", "energy_above_hull_meV_per_atom": 0, "magnetic_order": "antiferromagnetic", "kind_of_order_is_decided_in_this_method": false}, "notes_on_the_results": {"notes": ["The plasma frequency is 2.16 eV at 3° from [11−1], 0.54 at 25° from [1−1−1] and 0.25 at 25° from the normal to the bc plane, with a root mean square of 1.30. On their own k-mesh, these sums have 0.18 states per eV and atom at the Fermi level.", "The resistivity times λ is 24.7 × 10⁻¹⁶ Ω m² at 2° from [11−1], 336 at 22° from [1−10] and 1100 at 28° from the normal to the bc plane, with a harmonic mean of 67.8. A product of over 999 isn't given as a value, since it is only rough, and the k-mesh's noise can make it far too low.", "These figures aren't quite converged: between the two densest k-meshes that were used, the lowest, the middle and the highest plasma frequency differ by 0.00, 0.00 and 0.10 eV, and their root mean square by 4%.", "A check of the slopes at some points suggests that the interpolation makes the plasma frequency about 3% too low.", "Its free electrons move almost only along one direction. Such a metal often opens a gap by a Peierls distortion, which needs a larger cell or less symmetry than the relaxation allows.", "In this method it has few carriers, whose number rests on a slight overlap of the bands, so these figures are only rough.", "The remaining notes are on the crystal's structure and ground state.", "The magnetic order is undecided, since the lowest states are too close to rank with confidence.", "The crystal's O₂ or O₃ groups have unpaired electrons, which r²SCAN+U+rVV10 spreads into a band. The superoxides of K, Rb and Cs are really insulators (Kováčik et al., 2012, arXiv:1206.1423), and this crystal may well be one too."]}, "run_times": {"this_property": ["r²SCAN+U+rVV10 single point with band energies, 34 runs (14 atoms, 720 k-points, spin-polarised): from 40 s (bands at 212 k-points) to 93 s (bands at 759 k-points) on 16 vCPUs (AMD EPYC), summing to 36 min.", "BoltzTraP2, band interpolation and Boltzmann transport, 3 runs (14 atoms, 4 bands): from 3 s (212 irreducible k-points) to 14 s (1,684 irreducible k-points) on 4 vCPUs (AMD EPYC), summing to 21 s.", "BoltzTraP2, band interpolation and Boltzmann transport, 2 runs (14 atoms, 4 bands): 56 s (4,862 irreducible k-points) and 9.2 min (13,651 irreducible k-points) on 32 vCPUs.", "Together these used 15 vCPU-hours."]}}